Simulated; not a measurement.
{"formula": "Pd5GaAs", "space_group": "P4/mmm", "property": "Bader charges", "method": {"name": "r²SCAN, with Bader's analysis of the density", "program": "our DFT code", "known_error": "In our tests on over 100 crystals, our DFT code's and VASP's mean charges of an element differed by 0.01 e in the median, and by about 0.3 e at most, in perchlorates, where our DFT code's match a calculation with all the electrons."}, "notes": ["Sites are numbered by element in the order of the structure's list, and are given only where an element's atoms differ by 0.05 e or more.", "A Bader charge is not an oxidation state: in a salt it's usually smaller, and in an alloy it also counts how the atoms share the space.", "Our own script averages the atoms' charges, and gives any maximum of the density on a bond between two like atoms of a non-metal or metalloid to those atoms.", "Electrons between the atoms, as in an electride, count as an atom's unless the density has a maximum there."], "values": {"mean_charges_e": {"Pd": -0.17, "Ga": 0.69, "As": 0.15}, "charges_of_unlike_sites_e": {"Pd1": -0.24, "Pd2": -0.15}, "mean_basin_volumes_Å3": {"Pd": 16.3, "Ga": 12.2, "As": 14.3}}, "structure": {"cell": {"a": 3.957, "c": 6.888}, "sites": [["Pd", "1a", 0, 0, 0], ["Pd", "4i", 0, 0.5, 0.2787], ["Ga", "1c", 0.5, 0.5, 0], ["As", "1b", 0, 0, 0.5]], "relaxed_in": "r²SCAN", "starting_structure": "a calculated one from the Materials Project"}, "ground_state": {"method": "r²SCAN", "program": "our DFT code", "energy_above_hull_meV_per_atom": 0, "magnetic_order": "none"}, "run_times": {"this_property": ["Our DFT code, r²SCAN single point with Bader charges (7 atoms, 810 k-points): 10 s on 4 vCPUs (AMD EPYC)."]}}